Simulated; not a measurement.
{"series": "Zr(CH3NCH2)(N(CH3)2)2(Cp)* (Cp is cyclopentadienyl, C5H5), on the clean faces of conductors", "what_changes": "the face", "about": "These values are gathered from the members' own records, and the series may have further members that aren't given here. A pair of members is compared in the methods that have both. The methods disagree on it if two put it in opposite orders, each by more than any stated margin, and it's otherwise too close to tell if one is within that margin. Signs are counted likewise. A percentage is null where the mean size is within the margin. Agreement between methods doesn't show that they're right.", "quantities": [{"quantity": "the energy of Zr(solid) + 11 CH4(g) + 3 NH3(g) → Zr(CH3NCH2)(N(CH3)2)2(Cp)* + 15.5 H2(g), in eV", "methods_and_checks": ["Plane-wave PAW DFT. rev-vdW-DF2 made the structures and vibrations, from starts that learned potentials proposed, and r²SCAN+rVV10, optB88-vdW and RPBE are single points on those structures. optB88-vdW is close kin to rev-vdW-DF2, so their agreement shows little, and RPBE has no dispersion, so it binds large fragments too weakly. A star marks what is adsorbed. Each fragment is alone in its cell on a clean face, where a film that grows is crowded and rough. Energies are electronic, with no zero-point energy unless they say so. Against 9 binding energies of H, O and small molecules on Ru, Rh and Ir, derived from measurements, the mean absolute error was 0.33 eV (29% of the mean size) in rev-vdW-DF2, 0.49 (43%) in r²SCAN+rVV10, 0.33 (29%) in optB88-vdW and 0.29 (25%) in RPBE. In rev-vdW-DF2, all of them were too strong. RPBE's error is mostly that of NH₃ and two alkanes, which it binds too weakly or not at all. In rev-vdW-DF2, 7 differences between them of over 0.2 eV (0.61 on average) were 25% off, and 100% had the right sign. So rev-vdW-DF2 missed our pass mark (0.2 eV and 25%, with differences under 50% off and 85% right in sign). Trends between faces are barely tested. No measured case had a halogen, a precursor or a large ligand, or was on Mo or a compound. In all 26 whole reactions that were checked against tabulated enthalpies (of metal halides, carbonyls and RuO₄), all four methods put the way from the gaseous precursor to the film too far uphill, by a mean 1.6 to 1.9 eV a molecule (47% to 57% of the mean size). Their spread doesn't show this error, and how it's shared among the steps is unknown."], "members": [{"member": "D0₂₃-ZrAl₃(110)", "rev-vdW-DF2": 7.18, "r²SCAN+rVV10": 8.27, "optB88-vdW": 6.75, "RPBE": 11.81}, {"member": "ZrSi₂(021)", "rev-vdW-DF2": 7.19, "r²SCAN+rVV10": 8.28, "optB88-vdW": 6.88, "RPBE": 12.15}], "agreement": {"margin": 0.05, "all methods but RPBE": {"on_each_member's_sign": {"agree": 2, "disagree": 0}, "on_each_pair's_order": {"agree": 0, "disagree": 0, "too_close_to_tell": 1}}, "all methods": {"on_each_member's_sign": {"agree": 2, "disagree": 0}, "on_each_pair's_order": {"agree": 0, "disagree": 0, "too_close_to_tell": 1}}, "r²SCAN+rVV10 against rev-vdW-DF2": {"on_each_member's_sign": {"agree": 2, "disagree": 0}, "on_each_pair's_order": {"agree": 0, "disagree": 0, "too_close_to_tell": 1}, "mean_difference": 1.09, "mean_absolute_difference_as_percent_of_the_mean_size": 15.2, "mean_absolute_difference_in_changes_between_members_as_percent_of_their_mean_size": null}, "optB88-vdW against rev-vdW-DF2": {"on_each_member's_sign": {"agree": 2, "disagree": 0}, "on_each_pair's_order": {"agree": 0, "disagree": 0, "too_close_to_tell": 1}, "mean_difference": -0.37, "mean_absolute_difference_as_percent_of_the_mean_size": 5.1, "mean_absolute_difference_in_changes_between_members_as_percent_of_their_mean_size": null}, "RPBE against rev-vdW-DF2": {"on_each_member's_sign": {"agree": 2, "disagree": 0}, "on_each_pair's_order": {"agree": 0, "disagree": 0, "too_close_to_tell": 1}, "mean_difference": 4.79, "mean_absolute_difference_as_percent_of_the_mean_size": 66.7, "mean_absolute_difference_in_changes_between_members_as_percent_of_their_mean_size": null}}}]}